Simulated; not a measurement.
{"property": "formation energy and charge levels of a defect in a 2D semiconductor or insulator", "host": "monolayer WSe₂ (2H)", "formula": "WSe2", "defect": "Cl on a site of Se beside a vacancy on a site of Se in the same plane of atoms", "symbol": "Cl_Se–v_Se", "series": ["Atoms on a site of Se, beside a vacancy on a site of Se in the same plane of atoms, in monolayer WSe₂, with what is put in changing", "Monolayers with Cl on the site of an anion beside a vacancy on the site of an anion in the same plane of atoms, with the host changing"], "method": "Plane-wave PAW DFT in our DFT code, on a free-standing monolayer that repeats only in its plane, with no symmetry and no vibrations. r²SCAN+rVV10 made 62 rough relaxations in a cell of 48 sites at one k-point, from different sites, remade bonds, random moves and net spins, and from the lowest neutral shapes among 120 relaxations in the learned potential PET-MAD and in another. r²SCAN+rVV10 relaxed the lowest few at each charge in the main cell of 108 sites at Γ, and HSE06, which has no dispersion here, relaxed the lowest few of those, and each charge's shape at the next. r²SCAN+rVV10 also tried HSE06's lowest. rev-vdW-DF2 relaxed only r²SCAN+rVV10's lowest, or failing that HSE06's. Each of these three functionals has its own lattice, which is held. Forces were brought under 0.025 eV/Å. The charges from −2 to +2 were tried. The screened hybrid is a single point on HSE06's structure. It is r²SCAN with a share of exact exchange that follows the sheet's calculated screening, from 6% at short range to 100% at long range. Spin–orbit coupling is only in the values that name it, which are single points with any moment along the normal. Each listed charge's lowest state in the main cell was tested by our DFT code's search for lower electronic states. A charged cell is corrected to a lone defect by our own form of the dielectric-slab correction (after Komsa and others, Phys. Rev. X 4, 031044), with r²SCAN+rVV10's static polarisabilities and the far atoms' potentials.", "lab_check_and_known_error": "This kind missed its lab check for levels, sites and ionisation energies, and passed it for the type of doping. The levels were measured by tunnelling in Mo and W dichalcogenides on substrates, while these sheets are free, and are themselves uncertain by 0.1 to 0.35 eV. With spin–orbit shifts added, HSE06's one-electron levels missed 21 measured depths by 0.30 eV on average (14% of the gap, against a mark of 10%), mostly by being shallower, and ordered 87% of clearly different pairs rightly. Its charge transition levels missed 12 by 0.29 eV (15%), the screened hybrid's by 0.27 (14%), and both ordered only 55% rightly. HSE06 had the measured type of doping in 24 of 26 cases, and the site, shape or spin in 10 of 14, some of them measured on thicker crystals, and two hosts' ionisation energies missed by 3% on average. Before doubtful measurements were set aside those were 25 of 29, 10 of 15 and, for three hosts, 6%. No formation energy was checked against a measurement. In r²SCAN+rVV10, and mostly in Mo and W dichalcogenides, a cell about twice as large moved formation energies and levels by 0.02 eV on average (under 1% of the mean energy or gap), though a shallow carrier's can move by 0.2. In that functional VASP repeated 49 formation energies to 0.02 eV on average (0.7% of their mean size), and 99 levels to under 0.01 eV (0.3% of the gap). In 59 cases from across this kind, a search with three times the starts found an HSE06 state that was over 0.1 eV lower (4% of a typical gap) at 10 of 195 charges, by up to 0.85 eV, though at none in a Mo or W dichalcogenide.", "definitions": "A defect counts as named while its guests stay near their sites and no other atom leaves its own by most of a bond. Other defects of the same atoms, such as swaps, weren't searched in full. Charge transition levels are thermodynamic, between the lowest shapes and spins found at each charge, and include the weakly screened energy of charging a sheet in vacuum. Of the band gaps, only the screened hybrid's and G₀W₀'s have that energy too, so a level just beyond another method's edge (a negative depth) can be inside a free sheet's gap. The screened hybrid's depths can be a few tenths of an eV too large, as its gap is mostly wider than G₀W₀'s and lacks spin–orbit coupling. A substrate or a dielectric would narrow the gap, and make donors and acceptors shallower. A carrier spreads over the cell if its mean weight on the outer half of the atoms is over 60% of that on all. A charge that is only such a carrier isn't counted, and a method that doesn't hold a charge has no value for its levels. A defect that is positive at mid-gap acts as a donor, and one that is negative as an acceptor, while a neutral one may still be a deep trap. There two charges are given where a level lies within 0.1 eV, and a neutral defect's spread carrier counts as given up. The screening length is 2π times the in-plane polarisability. One-electron levels are Kohn–Sham eigenvalues above that method's valence band, aligned by the far atoms with no charge correction. They're among the ten bands on either side of the last filled one, less those that spread over the cell. Without spin or spin–orbit coupling each holds two electrons. HSE06's solid reservoirs have r²SCAN+rVV10's cells, which are scaled to its own minimum unless they hold layers, chains or molecules. In a limit that is rich in one of the host's elements, the monolayer sets the other's, and no further compound is considered. A method in which the monolayer is unstable against its elements has no such limits. Heights count from the bent sheet, and nearest atoms are in Å from the defect's middle, with z along the normal. Moments are Hirshfeld's. A small v is a vacancy.", "notes": ["At the charge +2, r²SCAN+rVV10 didn't hold a further hole at the defect.", "In r²SCAN+rVV10 the level to the charge -2 lies well inside the conduction band, and isn't listed."], "host_values": {"lattice_constants_Å": {"HSE06": [3.287], "r²SCAN+rVV10": [3.299], "rev-vdW-DF2": [3.304]}, "bonds_in_HSE06_Å": {"W–Se": [2.52]}, "band_gap_eV": {"HSE06": 2.08, "screened hybrid": 2.58, "r²SCAN+rVV10": 1.7, "rev-vdW-DF2": 1.6, "r²SCAN+rVV10 with spin–orbit coupling": 1.41, "G₀W₀ from r²SCAN, on HSE06's structure": 2.35}, "valence_band_from_the_vacuum_eV": {"HSE06": -5.47, "screened hybrid": -5.77, "r²SCAN+rVV10": -5.34, "rev-vdW-DF2": -5.31, "r²SCAN+rVV10 with spin–orbit coupling": -5.09}, "static_screening_length_in_r²SCAN+rVV10_Å": 44.1, "formation_energy_eV_per_formula_unit": {"HSE06": -1.94, "r²SCAN+rVV10": -1.62, "rev-vdW-DF2": -1.48}}, "formation_energy_when_neutral_eV": {"from Cl₂ gas and solid Se (P3_121)": {"HSE06": 3.84, "r²SCAN+rVV10": 3.45, "rev-vdW-DF2": 3.27}, "on the two limits": "They are lower bounds, since a guest's own compounds with the host's elements may form first, which can raise them by several eV.", "W-rich, with Cl from Cl₂ gas": {"HSE06": 1.9, "r²SCAN+rVV10": 1.83, "rev-vdW-DF2": 1.79}, "Se-rich, with Cl from Cl₂ gas": {"HSE06": 3.84, "r²SCAN+rVV10": 3.45, "rev-vdW-DF2": 3.27}}, "energy_to_part_it_into_its_two_neutral_defects_eV": {"HSE06": 0.56, "r²SCAN+rVV10": 0.54, "rev-vdW-DF2": 0.51}, "charge_with_the_Fermi_level_at_mid_gap": {"HSE06": "0", "screened hybrid": "0", "r²SCAN+rVV10": "0", "rev-vdW-DF2": "0"}, "charges_stable_within_the_gap": {"HSE06": [1, 0, -1], "screened hybrid": [1, 0, -1]}, "charge_transition_levels": [{"transition": "(+1/0)", "from_the_vacuum_eV": {"HSE06": -4.68, "screened hybrid": -4.71, "r²SCAN+rVV10": -4.72, "rev-vdW-DF2": -4.72, "r²SCAN+rVV10 with spin–orbit coupling": -4.7}, "above_the_valence_band_eV": {"HSE06": 0.79, "screened hybrid": 1.05, "r²SCAN+rVV10": 0.63, "rev-vdW-DF2": 0.6, "r²SCAN+rVV10 with spin–orbit coupling": 0.39}, "below_the_conduction_band_eV": {"HSE06": 1.29, "screened hybrid": 1.52, "r²SCAN+rVV10": 1.07, "rev-vdW-DF2": 1.0, "r²SCAN+rVV10 with spin–orbit coupling": 1.02}}, {"transition": "(0/-1)", "from_the_vacuum_eV": {"HSE06": -3.71, "screened hybrid": -3.75, "r²SCAN+rVV10": -3.79, "rev-vdW-DF2": -3.9, "r²SCAN+rVV10 with spin–orbit coupling": -3.79}, "above_the_valence_band_eV": {"HSE06": 1.76, "screened hybrid": 2.02, "r²SCAN+rVV10": 1.55, "rev-vdW-DF2": 1.42, "r²SCAN+rVV10 with spin–orbit coupling": 1.3}, "below_the_conduction_band_eV": {"HSE06": 0.31, "screened hybrid": 0.56, "r²SCAN+rVV10": 0.15, "rev-vdW-DF2": 0.18, "r²SCAN+rVV10 with spin–orbit coupling": 0.12}}], "agreement_of_the_methods": "HSE06, r²SCAN+rVV10 and rev-vdW-DF2 agree on the sign of the formation energy from the elements, and span 0.57 eV, or 15% of the largest. HSE06, screened hybrid, r²SCAN+rVV10 and rev-vdW-DF2 agree on its charge at mid-gap. From the vacuum, the 4 functionals' (+1/0) levels span 0.04 eV, or 2% of HSE06's gap. From the vacuum, the 4 functionals' (0/-1) levels span 0.19 eV, or 9% of HSE06's gap.", "states": [{"charge": 1, "method": "HSE06", "net_spin_μB": 0, "structure": "One Cl lies 0.14 Å inwards and 0.11 Å sideways from a site of Se, with 3 W at 2.43 and 2.48 (×2) Å. A site of Se is empty, and around it W–W is 3.04 and 3.06 (×2) Å, against 3.29 Å in the perfect sheet. The two sites are 3.29 Å apart, in one plane of atoms.", "Bader_charges_e": ["Cl -0.59"], "one_electron_levels_in_the_gap_eV": {"HSE06": ["1.50: empty, 70% on W, 28% on Se", "1.54: empty, 68% on W, 29% on Se"], "r²SCAN+rVV10 with spin–orbit coupling": ["0.80 (×2): empty", "0.98 (×2): empty"]}, "charge_correction_eV": 0.74, "nearest_atoms": ["Cl 0.79 -1.38 1.46", "W 2.46 -0.51 -0.08", "W -0.80 -0.38 -0.15", "W 0.84 -3.35 -0.05", "W 0.73 2.25 -0.14", "W -2.34 2.26 -0.14", "Se -2.36 -1.34 1.58", "Se 2.35 1.36 1.58", "Se 0.79 4.11 1.58", "Se -3.96 1.39 1.58", "Se -2.38 4.12 1.58", "Se 0.82 -1.47 -1.74", "Se 4.09 -1.44 1.62", "Se 2.48 -4.28 1.64", "Se -0.79 -4.28 1.65", "Se -0.81 1.38 -1.90"]}, {"charge": 0, "method": "HSE06", "net_spin_μB": 1, "structure": "One Cl lies 0.16 Å inwards and 0.14 Å sideways from a site of Se, with 3 W at 2.45 and 2.49 (×2) Å. A site of Se is empty, and around it W–W is 3.01, 3.06 and 3.20 Å, against 3.29 Å in the perfect sheet. The two sites are 3.28 Å apart, in one plane of atoms.", "largest_moments_μB": ["W 0.50", "W 0.45", "W -0.08", "W -0.06"], "Bader_charges_e": ["Cl -0.60"], "one_electron_levels_in_the_gap_eV": {"HSE06": ["0.76: up, filled, 70% on W, 28% on Se", "1.95: up, empty, 71% on W, 27% on Se", "1.85: down, empty, 68% on W, 30% on Se", "1.99: down, empty, 72% on W, 26% on Se"], "r²SCAN+rVV10 with spin–orbit coupling": ["0.60: filled", "1.10: empty", "1.29: empty"]}, "nearest_atoms": ["Cl 0.78 -1.37 1.43", "W 2.48 -0.49 -0.10", "W -2.28 2.23 -0.12", "W 0.85 -3.36 -0.06", "W -0.87 -0.43 -0.18", "W 0.78 2.31 -0.18", "Se 2.37 1.39 1.57", "Se -2.34 4.10 1.58", "Se -2.37 -1.37 1.60", "Se -3.93 1.36 1.59", "Se 0.84 -1.47 -1.75", "Se 0.81 4.12 1.57", "Se 4.09 -1.44 1.61", "Se 2.48 -4.28 1.64", "Se -0.77 -4.28 1.63", "Se -0.77 1.36 -1.91"]}, {"charge": -1, "method": "HSE06", "net_spin_μB": 0, "structure": "One Cl lies 0.15 Å inwards and 0.19 Å sideways from a site of Se, with 3 W at 2.50 and 2.54 (×2) Å. A site of Se is empty, and around it W–W is 2.83, 3.08 and 3.26 Å, against 3.29 Å in the perfect sheet. The two sites are 3.28 Å apart, in one plane of atoms. Of the host's atoms, these have drawn together: W–W from 3.29 to 2.83 Å.", "Bader_charges_e": ["Cl -0.61"], "one_electron_levels_in_the_gap_eV": {"HSE06": ["1.02: filled, 69% on W, 29% on Se"], "r²SCAN+rVV10 with spin–orbit coupling": ["0.80 (×2): filled"]}, "charge_correction_eV": 0.75, "nearest_atoms": ["Cl 0.77 -1.34 1.45", "W -0.96 -0.32 -0.10", "W 0.86 -3.36 -0.03", "W 2.55 -0.47 -0.12", "W -2.36 2.14 -0.15", "W 0.90 2.14 -0.24", "Se 0.83 4.01 1.50", "Se 0.80 -1.42 -1.68", "Se -2.37 4.04 1.55", "Se 2.43 1.34 1.60", "Se -2.41 -1.37 1.64", "Se -3.98 1.32 1.60", "Se -0.77 -4.28 1.66", "Se 2.49 -4.29 1.65", "Se 4.11 -1.46 1.61", "Se -0.77 1.37 -1.93"], "next_states_found": [{"higher_by_eV": {"HSE06": 0.15}, "net_spin_μB": 2, "structure": "One Cl lies 0.13 Å inwards and 0.11 Å sideways from a site of Se, with 3 W at 2.47 Å. A site of Se is empty, and around it W–W is 3.13 and 3.17 (×2) Å, against 3.29 Å in the perfect sheet. The two sites are 3.29 Å apart, in one plane of atoms."}]}], "run_times": ["r²SCAN+rVV10 single point in our DFT code (48 atoms): 18 s on 4 vCPUs (AMD EPYC).", "r²SCAN+rVV10 rough relaxations of the search, up to eight in turn, in our DFT code, 15 runs (47 atoms): 34 to 5,122 s each on 4 vCPUs (AMD EPYC, Intel Xeon).", "relaxations with a learned potential, and not DFT (47 atoms): 9 s on one shared H100.", "relaxations with the learned potential PET-MAD, and not DFT (47 atoms): 60 s on 16 vCPUs (Intel Xeon).", "r²SCAN+rVV10 single point in our DFT code, 5 runs (107 to 108 atoms): 36 to 131 s each on 16 vCPUs (AMD EPYC, Intel Xeon).", "r²SCAN+rVV10 relaxation in our DFT code, 9 runs (107 atoms): 72 to 655 s each on 16 vCPUs (AMD EPYC, Intel Xeon).", "HSE06 single point in our DFT code (108 atoms): 14 s on one H200.", "HSE06 relaxation in our DFT code, 7 runs (107 atoms): 11 to 28 s each on one H200.", "HSE06 search for a lower electronic state in our DFT code, 3 runs (107 atoms): 39 to 82 s each on one H200.", "r²SCAN+rVV10 search for a lower electronic state in our DFT code, 3 runs (107 atoms): 241 to 665 s each on 16 vCPUs (AMD EPYC, Intel Xeon 6975P-C).", "screened hybrid single point in our DFT code (108 atoms): 24 s on one H100.", "screened hybrid single point with a search for a lower electronic state in our DFT code, 2 runs (107 atoms): 38 to 102 s each on one H200.", "rev-vdW-DF2 single point in our DFT code (108 atoms): 27 s on 16 vCPUs (AMD EPYC).", "rev-vdW-DF2 relaxation with a search for a lower electronic state in our DFT code, 3 runs (107 atoms): 73 to 160 s each on 16 vCPUs (AMD EPYC, AMD EPYC 9755, Intel Xeon).", "r²SCAN+rVV10 spin–orbit single point in our DFT code (108 atoms): 14 s on one H100.", "r²SCAN+rVV10 spin–orbit single point with a search for a lower electronic state in our DFT code, 2 runs (107 atoms): 19 to 37 s each on one H200.", "screened hybrid single point with a search for a lower electronic state in our DFT code (107 atoms): 5,950 s on 16 vCPUs (AMD EPYC 9755).", "r²SCAN+rVV10 spin–orbit single point with a search for a lower electronic state in our DFT code (107 atoms): 27 s on one H100."]}